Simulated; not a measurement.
{"property": "capture of carriers at a defect's level", "host": "silicon", "formula": "Si", "space_group": "Fd-3m", "defect": "Pt on a site of Si next to an interstitial C", "symbol": "Pt_Si–C_i", "level": "(0/-1)", "method": "Every value is calculated by DFT, and not measured, in our plane-wave PAW DFT code. Each is under its method's name: the screened hybrid HSE06; DD-r²SCAN, which is r²SCAN with a share of 1/ε∞ = 0.089 of unscreened exact exchange; the middle-range hybrid HISS; or plain r²SCAN, whose gap is too narrow. The cell has 216 sites, on r²SCAN's lattice, with a shifted 2×2×2 k-mesh and smooth cutoffs centred on 390 eV (HSE06 and HISS) and 570 eV (DD-r²SCAN and r²SCAN). Each charge's start came from a search of many sites, shapes and spins in r²SCAN and HSE06, on an earlier build. HSE06 relaxed those starts. To find two states that a downhill path joins, one charge's structure is then given the other charge and relaxed. Each method relaxed both states at those spins, and followed each along the line through the minima, with closed shells kept unpolarised. Lower electronic states were searched for at both minima's structures, and not at the other points. The points take a looser SCF tolerance than the default, which moved a test's energy by under 0.2 meV. Where the carrier leaves its orbital on the defect, the difference of the two curves is extended as a straight line. Levels have Kumagai and Oba's correction (Phys. Rev. B 89, 195205), and count from that method's own band edges. Cross-sections follow Alkauskas, Yan and Van de Walle (Phys. Rev. B 90, 075202), on each method's anharmonic curves. All take HSE06's electron–phonon coupling with the bands within 26 meV of the edge, uncorrected for the cell's charge, and a point charge's Sommerfeld factor at HSE06's harmonic mean mass. That analysis is by our own code. There is no spin–orbit coupling, dispersion term, vibrational entropy or narrowing of the gap by vibrations.", "lab_check": {"result": "This kind missed most of the marks that were set before it was compared with measurements. Only its levels passed. The figures are HSE06's, mostly for Si, Ge and GaN, and no gate oxide or silicon nitride was checked.", "levels": "Passed in HSE06 and DD-r²SCAN, and missed in the other two. 55 of 57 were found, and missed by 0.13 eV on average (10% of the gap), and by up to 0.67. DD-r²SCAN's missed by 0.13, HISS's by 0.18 and r²SCAN's by 0.28. Differences within a host missed by 0.14 eV, which is 90% of their mean size, though those over 0.2 eV had the right sign in 93% of pairs. The only three in oxides (Ga₂O₃ and ZnO) were all about 0.4 eV too shallow (34 to 71% of their depth). HSE06's gaps of GaN and AlN are 8% too narrow, and the other hybrids' 5 to 16% too wide. Oxides' gaps may be further off.", "relaxation_energies": "Missed. 20 were too large by 0.17 eV on average (53% of the measured mean), as an offset and not a factor, and the other hybrids' were larger still. In GaN about 0.07 eV of that comes from how the measured ones are defined. Changes within a host were good to 28%, and those over 0.1 eV had the right sign in 96% of pairs. Ten phonon energies were 37% too low, largely as they leave out the ions beyond the cell.", "light": "Missed. All 16 energies were too low, by 0.45 eV on average (17%; DD-r²SCAN's missed by 12% and HISS's by 11%) and by up to 1.3 in ZnO, though changes over 0.2 eV within a host all had the right sign. Ten widths in GaN were within 11% on average, but their order was unreliable.", "cross_sections": "Missed badly. 30 of 44 got a value. The 16 that release under three times their relaxation energy were off by a median factor of 10, and by up to 10⁵. The other 14 were off by a median factor of about 6,000, and by up to 10¹⁰ or more, nearly all too low, as were all 7 at attractive centres.", "barriers": "Missed. The cross-sections' own had a value for only 11, which missed by 0.02 eV on average, or as much as their size. Of the 16 classical barriers on the curves, 8 were under 0.1 eV, and the rest were 0.12 to 2.3 eV. So a high barrier or a small cross-section here doesn't show that the real capture is slow."}, "known_error": "A random sample, of 69 levels of 25 defects, was repeated in HSE06 in a cell about twice as large, at one k-point. In gaps over 2 eV the levels moved by 0.3% of the gap on average, the relaxation energies by 1.5% of their mean and the barriers by 5% of theirs. In narrower gaps those were 1.3%, 7% and 27%, the last mostly in a few cases. Cross-sections typically moved under twofold, but at worst by over 10⁵ (in Ge). By the later, fuller set of those repeats, about one in nine distances between the minima, and one in seven Huang–Rhys factors, moved by 10% or more. Searching 26 crossings in all coordinates changed their barriers by about 20% of their mean, and lowered 5 by over 0.1 eV. In a small cell, VASP's HSE06 repeated 172 sums of the two relaxation energies to 0.3% of their mean in the wider gaps, and to 0.5% in the narrower. In one more it ended in another electronic state, and was 55% higher. A barrier that rests on an extended curve is rough. Searching 61 defects again, with three times the random moves, found a lower state at 7 of their 183 stable charges (4%).", "definitions": "Q is the mass-weighted distance along the straight line from the higher charge's minimum (x = 0) to the lower's (x = 1). A charge's relaxation energy is its energy at the other's structure above its own minimum. Its phonon energy is from the cell's curvature along Q about that minimum, and its Huang–Rhys factor counts the phonons in its relaxation. A barrier on the curves is the least classical energy at which the two states meet, with the carrier at its band's edge. Tunnelling or a crossing off the line can make a real activation energy far lower, and a repulsive centre's field adds to it. Marcus's is (released − λ)²/4λ, for the mean relaxation energy λ, where the two are within twofold. A capture is inverted if it releases more than the final charge's relaxation energy. Light's energies are vertical ones, between the level and that band's edge. They're given where they lie in the gap and both charges keep the carrier on the defect, and don't show that it glows. A width is at half height, for a Gaussian. It takes one vibration along the line for all those in the cell, and so is narrower than they would give wherever soft and stiff ones both take part. A cross-section is for direct capture by many phonons alone, into one final structure, and is the coefficient over √(3kT/m), with the density-of-states mass. It leaves out capture through excited or hydrogen-like states, other vibrations, Auger capture and light, so a real one can be far larger. The carrier is taken to be in its band, though many oxides trap holes by themselves. A host's atom between the sites, with an empty site beside it, has sometimes just swung aside by about 1 Å, with its bonds whole. A small v is a vacancy.", "notes_with_values_in_HSE06_unless_they_name_another_method": ["Some of these results are doubtful; see the notes after them."], "band_gap_eV": {"HSE06": 1.14, "DD-r²SCAN": 1.15, "HISS": 1.42, "r²SCAN": 0.77}, "level_above_valence_band_eV": {"HSE06": 0.75, "DD-r²SCAN": 0.7, "HISS": 0.93, "r²SCAN": 0.51}, "distance_between_the_minima_u½Å": {"HSE06": 1.0, "DD-r²SCAN": 0.97, "HISS": 1.06, "r²SCAN": 0.93}, "longest_move_of_an_atom_Å": {"HSE06": 0.06, "DD-r²SCAN": 0.06, "HISS": 0.06, "r²SCAN": 0.05}, "states": [{"charge": 0, "net_spin_μB": 0, "structure_in_HSE06": "One Si lies between the sites, with 1 C at 1.85 Å, 3 Si at 2.28 to 2.60 Å and 1 Pt at 2.41 Å. One Pt lies 0.53 Å from a 4-fold site of Si, with 5 Si at 2.36 to 2.45 Å. One C lies 0.70 Å from a 4-fold site of Si, with 4 Si at 1.85 to 1.98 Å.", "relaxation_energy_eV": {"HSE06": 0.06, "DD-r²SCAN": 0.06, "HISS": 0.07, "r²SCAN": 0.05}, "phonon_energy_meV": {"HSE06": 22, "DD-r²SCAN": 22, "HISS": 23, "r²SCAN": 21}, "Huang_Rhys_factor": {"HSE06": 2.7, "DD-r²SCAN": 2.5, "HISS": 3.2, "r²SCAN": 2.2}}, {"charge": -1, "net_spin_μB": 1, "structure_in_HSE06": "One Si lies between the sites, with 1 C at 1.87 Å, 3 Si at 2.27 to 2.63 Å and 1 Pt at 2.38 Å. One Pt lies 0.53 Å from a 4-fold site of Si, with 5 Si at 2.35 to 2.44 Å. One C lies 0.68 Å from a 4-fold site of Si, with 4 Si at 1.87 to 1.97 Å.", "relaxation_energy_eV": {"HSE06": 0.06, "DD-r²SCAN": 0.06, "HISS": 0.07, "r²SCAN": 0.05}, "phonon_energy_meV": {"HSE06": 23, "DD-r²SCAN": 23, "HISS": 24, "r²SCAN": 22}, "Huang_Rhys_factor": {"HSE06": 2.7, "DD-r²SCAN": 2.5, "HISS": 3.1, "r²SCAN": 2.2}}], "electron_capture": {"reaction": "Pt_Si–C_i(0) + e⁻ → Pt_Si–C_i(-1)", "centre": "neutral", "energy_released_eV": {"HSE06": 0.4, "DD-r²SCAN": 0.45, "HISS": 0.49, "r²SCAN": 0.27}, "barrier_rests_on_an_extended_curve_in": "DD-r²SCAN and HISS", "barrier_on_the_curves_eV": {"HSE06": 0.45, "DD-r²SCAN": 0.61, "HISS": 0.72, "r²SCAN": 0.22}, "Marcus's_barrier_eV": {"HSE06": 0.46, "DD-r²SCAN": 0.68, "HISS": 0.6, "r²SCAN": 0.25}, "emitted_light_eV": {"HSE06": 0.33, "DD-r²SCAN": 0.39, "HISS": 0.42, "r²SCAN": 0.22}, "its_width_at_0_K_eV": {"HSE06": 0.09, "DD-r²SCAN": 0.09, "HISS": 0.1, "r²SCAN": 0.08}, "absorbed_light_that_frees_the_carrier_eV": {"HSE06": 0.46, "DD-r²SCAN": 0.51, "HISS": 0.57, "r²SCAN": 0.31}, "doubts_on_the_cross_section": "In HSE06 the capture releases over three times its relaxation energy, where one vibration gives far too little, and other routes usually take over.", "direct_multiphonon_cross_section_at_300_K_cm²": {"HSE06": 4.9e-19, "DD-r²SCAN": 1.8e-20, "HISS": 4.7e-21, "r²SCAN": 7.4e-17}, "its_range_among_the_hybrids_in_decades": 2.0, "in_HSE06": {"coupling_eV_per_u½Å": 0.021, "coupling_taken_at": "Pt_Si–C_i(-1)", "Sommerfeld_factor_at_300_K": 1.0, "coefficient_at_300_K_cm³_per_s": 1e-11, "cross_section_cm²": {"150 K": 1.6e-20, "450 K": 4.8e-18}, "its_activation_energy_near_300_K_eV": 0.15}}, "hole_capture": {"reaction": "Pt_Si–C_i(-1) + h⁺ → Pt_Si–C_i(0)", "centre": "attractive", "energy_released_eV": {"HSE06": 0.75, "DD-r²SCAN": 0.7, "HISS": 0.93, "r²SCAN": 0.51}, "barrier_rests_on_an_extended_curve_in": "HSE06, DD-r²SCAN, HISS and r²SCAN", "barrier_on_the_curves_eV": {"HSE06": "over 2.5", "DD-r²SCAN": "over 2.5", "HISS": "over 2.5", "r²SCAN": "1.2 to over 2.5, by where the extension begins"}, "Marcus's_barrier_eV": {"HSE06": 1.93, "DD-r²SCAN": 1.8, "HISS": 2.49, "r²SCAN": 1.09}, "emitted_light_eV": {"HSE06": 0.69, "DD-r²SCAN": 0.64, "HISS": 0.86, "r²SCAN": 0.46}, "its_width_at_0_K_eV": {"HSE06": 0.09, "DD-r²SCAN": 0.08, "HISS": 0.1, "r²SCAN": 0.07}, "absorbed_light_that_frees_the_carrier_eV": {"HSE06": 0.81, "DD-r²SCAN": 0.76, "HISS": 1.0, "r²SCAN": 0.56}, "doubts_on_the_cross_section": "In HSE06 the capture releases over three times its relaxation energy, where one vibration gives far too little, and other routes usually take over. An attractive centre often captures much faster through its hydrogen-like states.", "direct_multiphonon_cross_section_at_300_K_cm²": {"HSE06": "under 1e-24", "DD-r²SCAN": "under 1e-24", "HISS": "under 1e-24"}, "in_HSE06": {"coupling_eV_per_u½Å": 0.0085, "coupling_taken_at": "Pt_Si–C_i(0)", "Sommerfeld_factor_at_300_K": 6.9}}, "agreement_between_methods": {"the_level_lies": {"in the gap's upper half": "HSE06, DD-r²SCAN, HISS and r²SCAN"}, "the_lower_barrier_on_the_curves_is": {"the electron's": "HSE06, DD-r²SCAN and HISS"}, "the_electron's_capture_is": {"inverted": "HSE06, DD-r²SCAN, HISS and r²SCAN"}, "the_hole's_capture_is": {"inverted": "HSE06, DD-r²SCAN, HISS and r²SCAN"}, "range_of_λ_among_the_hybrids_as_percent_of_its_mean": 26}, "atoms_in_HSE06": {"orbital_that_takes_the_carrier": "By Löwdin's projections at x = 0.5 and one k-point, which can make like atoms differ, it has 23% on Si1 (mostly p), 9% on Si6 (mostly p), 7% on Si13 (mostly p) and 7% on Pt1 (mostly d), and 11% on the half of the atoms that is furthest from the defect.", "bonds_and_near_distances_that_change_most_Å_from_0_to_-1": ["Si9–Si3 2.495 → 2.449", "Si11–Si4 2.483 → 2.440", "Si1–Pt1 2.413 → 2.379", "Si1–Si3 2.600 → 2.626", "Si1–C1 1.855 → 1.872", "Si7–Si12 2.370 → 2.353"], "columns": "atom | place at x = 0, in Å from the defect's middle | move to x = 1, in Å | moments at x = 0 and 1, in μB", "nearest_atoms": ["C1 | 1.45 0.66 0.52 | -0.02 0.00 -0.01 | 0.00 0.01", "Si1 | -0.01 0.58 -0.62 | -0.06 0.00 0.01 | 0.00 0.17", "Pt1 | -1.43 -1.24 0.10 | 0.00 0.00 -0.02 | 0.00 0.12", "Si2 | 2.35 2.12 1.37 | -0.02 -0.01 -0.01 | 0.00 0.01", "Si3 | 2.42 -0.27 -0.91 | -0.04 -0.02 -0.01 | 0.00 0.03", "Si4 | 0.21 -0.44 1.61 | -0.03 0.04 0.01 | 0.00 0.04", "Si5 | -0.63 2.53 -1.63 | -0.02 0.01 0.03 | 0.00 0.02", "Si6 | -0.39 -2.96 -1.13 | 0.01 0.00 0.01 | 0.00 0.06", "Si7 | -3.06 -0.35 -1.39 | -0.01 0.02 0.02 | 0.00 0.03", "Si8 | -2.82 -2.90 1.26 | 0.01 0.02 -0.01 | 0.00 0.01", "Si9 | 0.95 -1.56 -2.46 | 0.04 -0.03 0.00 | 0.00 0.04", "Si10 | -1.96 1.09 -2.88 | 0.01 0.00 0.01 | 0.00 0.01", "Si11 | -1.54 0.93 2.72 | 0.02 0.02 0.02 | 0.00 0.03", "Si12 | -4.39 1.00 0.02 | -0.01 0.01 0.00 | 0.00 0.02", "Si13 | 2.37 -2.96 -3.91 | 0.00 -0.02 -0.02 | 0.00 0.05"]}, "curves_in_HSE06": {"columns": "x | Q in u½Å | the cell's energy in eV above its own minimum, of Pt_Si–C_i(0) | of Pt_Si–C_i(-1). Brackets mark a point that the curve leaves out, as one charge's electrons are changing their state there or before it, and a dash one that wasn't obtained.", "points": ["-6.92 | -6.95 | 2.588 | –", "-5.01 | -5.03 | 1.390 | (1.983)", "-3.23 | -3.24 | 0.591 | 1.031", "-1.53 | -1.54 | 0.136 | 0.384", "0.00 | 0.00 | 0.000 | 0.062", "0.25 | 0.25 | 0.004 | 0.035", "0.50 | 0.50 | 0.015 | 0.016", "0.75 | 0.75 | 0.033 | 0.004", "1.00 | 1.00 | 0.060 | 0.000", "2.50 | 2.51 | 0.378 | 0.143", "4.05 | 4.07 | 1.001 | 0.605", "5.63 | 5.65 | (1.842) | 1.347", "7.65 | 7.69 | – | 2.714"]}, "host_crystal": {"primitive_cell_Å": ["0.0000 2.7221 -2.7221", "-2.7221 -2.7221 0.0000", "0.0000 2.7221 2.7221"], "supercell_matrix": [[-3, -6, -3], [-3, 0, 3], [-3, 0, -3]], "nearest_image_Å": 16.3, "means_over_directions_in_HSE06": {"optical_permittivity": 11.22, "static_permittivity": 11.2}, "masses_of_one_band_and_valley_in_HSE06": {"electron": {"density_of_states": 0.32, "harmonic_mean": 0.26}, "hole": {"density_of_states": 0.57, "harmonic_mean": 0.22}}}, "notes_on_the_results": {"notes_with_values_in_HSE06_unless_they_name_another_method": ["The search for starts, in HSE06 or r²SCAN, met a state a little under its own lowest Pt_Si–C_i(0), at this charge or another, in which the host had rearranged further or another defect had formed. That state wasn't taken as a start.", "In the search for starts Pt_Si–C_i(0) had another spin within 0.1 eV, so its spin is undecided.", "In r²SCAN the search's lowest Pt_Si–C_i(0) had a net spin of 2 μB, but that method's values here are at HSE06's spin.", "This Pt_Si–C_i(-1) lies 0.11 eV above the lowest that was found at that charge, and so is metastable. The level between the two charges' lowest states is at 0.63 eV from the valence band's edge.", "In r²SCAN the range of the hole's barrier includes an extension from a point at which two orbitals seem to mix, which tends to be too high."]}, "run_times": ["HSE06 relaxation and search for lower electronic states in our DFT code, 4 runs (217 atoms): 42 to 63 s each on one H100.", "HSE06 in our DFT code: both charges' relaxations, the points of both curves, and the searches for lower electronic states (217 atoms): 441 s on one H100.", "HSE06 relaxation of the perfect supercell, and band edges in the primitive cell, in our DFT code (216 atoms): 16 s on one H200.", "HSE06 electron–phonon couplings with the band edges in our DFT code (217 atoms): 383 s on one H100.", "DD-r²SCAN in our DFT code: both charges' relaxations, the points of both curves, and the searches for lower electronic states (217 atoms): 1,074 s on one H100.", "DD-r²SCAN relaxation of the perfect supercell, and band edges in the primitive cell, in our DFT code (216 atoms): 26 s on one H200.", "HISS in our DFT code: both charges' relaxations, the points of both curves, and the searches for lower electronic states (217 atoms): 470 s on one H100.", "HISS relaxation of the perfect supercell, and band edges in the primitive cell, in our DFT code (216 atoms): 29 s on one H200.", "r²SCAN in our DFT code: both charges' relaxations, the points of both curves, and the searches for lower electronic states (217 atoms): 5,904 s on 32 vCPUs (AMD EPYC 9755).", "r²SCAN relaxation of the perfect supercell, and band edges in the primitive cell, in our DFT code (216 atoms): 57 s on 32 vCPUs (AMD EPYC)."]}